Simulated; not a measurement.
{"fragment": "H", "formula": "H", "covered_by": "I*, 8 in the cell, or 6.5 a nm²", "face": "tetragonal MoSi₂(112)", "about": "Part of a network of reactions for the thermal atomic layer deposition of MoSi2 on itself. The slab was cut from the crystal at rev-vdW-DF2's lattice (a = 3.215, c = 7.867 Å), and is 8.3 Å thick, with its lowest 57% of atoms held and Si outermost. In rev-vdW-DF2 it had the lowest surface energy of 19 endings of 9 low-index faces that aren't polar, each in its smallest cell, at chemical potentials midway between those of the film's equilibria with its two neighbouring solids. In rev-vdW-DF2's tests of this slab with Cl, CO and an adatom, a finer k-mesh than the energies' moved an energy of adsorption by up to 0.02 eV (1.8%), a wider cell (where the site was the same) by 0.03 eV (2.3%), and more held layers by 0.09 eV (7.4%), where the percentages are of those energies' mean size. Its outer atoms shift off their symmetric places, in patterns that lie within 0.02 eV a cell of one another. The film is taken to be this form of the crystal, though it may grow in another, or be amorphous.", "method": "Plane-wave PAW DFT in our DFT code. rev-vdW-DF2 made the structures and vibrations, from starts that learned potentials proposed, and r²SCAN+rVV10, optB88-vdW and RPBE are single points on those structures. optB88-vdW is close kin to rev-vdW-DF2, so their agreement shows little. RPBE has no dispersion, so it binds large fragments too weakly, to the slab and to each other. A star marks what is adsorbed. Energies are electronic, with no zero-point energy unless they say so. PET-MAD ran with D3 dispersion. The slab is Mo24Si60, with its lowest 48 atoms held, in a cell of 1.24 nm² by 25 Å, with a dipole correction. Its k-mesh is 2×2 shifted for structures and 3×3 for energies, which are extrapolated from a Gaussian smearing of 0.2 eV. Each energy had a search for lower electronic states. rev-vdW-DF2's also tested for a magnet, and the other methods have spin only where it found one. In a bond or a structure the slab's atoms are marked (s) and the layer's (l), and z is from the slab's highest atom under the layer alone. Atoms count as bonded within 1.22 times the sum of their covalent radii plus 0.1 Å, and hollows of different stacking aren't told apart. Wavenumbers are with the slab held still, so by the reduced mass the stretch of a bond to one of its atoms is too low, by up to about half where that atom is much the lighter. The layer is held still too, so the stretch of a heavy atom's bond to one of its light atoms can be several times too low. The layer's copies are spectators, and whatever the equation names is added to them. Every structure has that same count, which stay whole on the slab but are arranged anew, and its energy is taken against the layer alone, as its own search arranged it, which needn't be the lowest way. What is added can squeeze the spectators into the rest of a small cell, which can cost more than on a wide face at this coverage. Only a metal atom that is added, bare or in a complex, may bond to spectators, and not if one of its ligands is their like. Any other bond to one counts as another species, and so as another step. Whether such a layer would form, or last at a process's temperature, isn't tested here.", "the_layer_alone_in_rev-vdW-DF2": {"copies_by_their_bonds": {"I to 1 Si": 6, "I to 1 Mo and 1 Si": 2}, "it_rebuilds_the_face": "It moves atoms of the slab by up to about 0.9 Å."}, "known_errors": ["Against 9 binding energies of H, O and small molecules on Ru, Rh and Ir, derived from measurements, the mean absolute error was 0.33 eV (29% of the mean size) in rev-vdW-DF2, 0.49 (43%) in r²SCAN+rVV10, 0.33 (29%) in optB88-vdW and 0.29 (25%) in RPBE. In rev-vdW-DF2, all of them were too strong. RPBE's error is mostly that of NH₃ and two alkanes, which it binds too weakly or not at all. In rev-vdW-DF2, 7 differences between them of over 0.2 eV (0.61 on average) were 25% off, and 100% had the right sign. So rev-vdW-DF2 missed our pass mark (0.2 eV and 25%, with differences under 50% off and 85% right in sign). Trends between faces are barely tested. No measured case had a halogen, a precursor or a large ligand, or was on Mo or a compound.", "That check is of clean faces. Among spectators only two values were checked, water's binding among O on Ru and CO's barrier to burning among O on Rh (with 0.44 of a layer, against the measured 0.5), and the mean absolute error was 0.18 eV (20% of the mean size) in rev-vdW-DF2, 0.33 (37%) in r²SCAN+rVV10, 0.18 (21%) in optB88-vdW and 0.27 (30%) in RPBE. These are too few for a pass.", "A lower arrangement may exist. A fragment that is no step's reactant has seldom had such a start.", "Of 161 random states and tops on covered faces, a search twice as long from another seed found one lower by over 0.1 eV for 29 (18%), by 1.12 eV at most, and only a higher one for 25. It found one for 1 of the 2 that had none.", "In 14 random cases with no spin in the narrower cells, VASP's r²SCAN+rVV10 gave the saddles' heights over their two ends within 0.008 eV of this program's on average (1.0% of their mean size), and 0.04 eV at worst."], "search": "The learned potential PET-MAD relaxed 124 starts, and then 64 changes to the lowest. Some were set aside, as it bonded to a spectator (10 starts); a spectator rose out of contact with the slab (2 starts); one of the slab's atoms left its site (1 start). Another learned potential relaxed the lowest again. DFT relaxed 5 of the proposed structures.", "reaction": "0.5 H2(g) → H*", "its_energy_eV": {"covered": {"rev-vdW-DF2": -0.05, "r²SCAN+rVV10": -0.15, "optB88-vdW": -0.01, "RPBE": 0.13, "range": "0.28 eV, of values near zero (0.14 eV without RPBE)", "signs": "differ, but only by RPBE's"}, "clean": {"rev-vdW-DF2": -0.52, "r²SCAN+rVV10": -0.62, "optB88-vdW": -0.54, "RPBE": -0.47}}, "rise_from_the_clean_face_eV": {"rev-vdW-DF2": 0.47, "r²SCAN+rVV10": 0.48, "optB88-vdW": 0.52, "RPBE": 0.6, "range": "0.13 eV, 25% of their mean size (0.05 eV without RPBE)", "signs": "agree"}, "in_rev-vdW-DF2": {"bonded": "H to 2 Si", "bonded_on_the_clean_face": "H to 1 Si", "bonds_to_the_slab_Å": {"H1–Si(s)": [1.6, 1.84]}, "bader_charge_e": -0.63, "work_function_eV": {"the_layer_alone": 4.96, "with_it": 4.92}, "wavenumbers_cm-1": "663 716 1570", "to_the_nearest_spectators_Å": ["H1–I(l) 2.94", "H1–I(l) 3.56", "H1–I(l) 4.57"], "structure_Å": "H1 0.00 0.00 -0.23; Si(s) 0.68 0.61 -1.83; Si(s) -1.11 -1.08 -0.65; I(l) -0.76 2.28 1.47; I(l) 1.67 -1.68 2.44; I(l) -0.56 -4.22 1.44"}, "notes_on_the_results": {"doubts": ["H*, with the layer, moves an atom of the slab by about 1.25 Å, so it doesn't simply lie on the face as that was cut."]}, "run_times": ["a search for a fragment's layers with the learned potential PET-MAD (102 atoms): 2,400 s on 16 vCPUs (AMD EPYC).", "anneals by molecular dynamics, and relaxations with a learned potential, and not DFT (92 atoms): 99 s on one shared H100.", "relaxations with a learned potential, and not DFT, 2 runs (92 to 93 atoms): 1 s each on one shared H100.", "rev-vdW-DF2 relaxation of a slab in our DFT code, 10 runs (92 to 93 atoms): 73 to 284 s each on 16 vCPUs (AMD EPYC, Intel Xeon).", "rev-vdW-DF2 single point on a slab in our DFT code, with a search for lower electronic states, 6 runs (92 to 93 atoms): 22 to 474 s each on 16 vCPUs (AMD EPYC, Intel Xeon).", "a search for a fragment's poses with the learned potential PET-MAD (85 atoms): 53 s on 16 vCPUs (AMD EPYC).", "a search for a fragment's poses among spectators with the learned potential PET-MAD (93 atoms): 508 s on 16 vCPUs (AMD EPYC).", "r²SCAN+rVV10 single point on a slab in our DFT code, with a search for lower electronic states, 3 runs (92 to 93 atoms): 122 to 198 s each on 16 vCPUs (AMD EPYC, Intel Xeon).", "optB88-vdW single point on a slab in our DFT code, with a search for lower electronic states, 3 runs (92 to 93 atoms): 59 to 95 s each on 16 vCPUs (AMD EPYC, Intel Xeon).", "RPBE single point on a slab in our DFT code, with a search for lower electronic states, 3 runs (92 to 93 atoms): 36 to 65 s each on 16 vCPUs (AMD EPYC).", "rev-vdW-DF2 force constants of an adsorbate by finite differences in our DFT code (93 atoms): 146 s on 16 vCPUs (Intel Xeon)."]}